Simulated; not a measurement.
{"formula": "Ba6P2NS", "space_group": "P2_1/c", "property": "Bader charges", "method": {"name": "r²SCAN+rVV10, with Bader's analysis of the density", "program": "our DFT code", "known_error": "In our tests on over 100 crystals, our DFT code's and VASP's mean charges of an element differed by 0.01 e in the median, and by about 0.3 e at most, in perchlorates, where our DFT code's match a calculation with all the electrons."}, "notes": ["Sites are numbered by element in the order of the structure's list, and are given only where an element's atoms differ by 0.05 e or more.", "A Bader charge is not an oxidation state: in a salt it's usually smaller, and in an alloy it also counts how the atoms share the space.", "Our own script averages the atoms' charges, and gives any maximum of the density on a bond between two like atoms of a non-metal or metalloid to those atoms.", "Electrons between the atoms, as in an electride, count as an atom's unless the density has a maximum there."], "caution": "The crystal's structure or ground state is in some doubt; see the notes after the results.", "values": {"mean_charges_e": {"Ba": 1.2, "P": -1.93, "N": -1.86, "S": -1.5}, "charges_of_unlike_sites_e": {"Ba1": 1.23, "Ba2": 1.23, "Ba3": 1.14}, "mean_basin_volumes_Å3": {"Ba": 31.5, "P": 44.0, "N": 20.5, "S": 34.1}}, "structure": {"cell": {"a": 7.356, "b": 8.342, "c": 13.063, "beta": 124.1}, "sites": [["Ba", "4e", 0.0986, 0.2047, 0.4348], ["Ba", "4e", 0.2348, 0.6733, 0.434], ["Ba", "4e", 0.3656, 0.0473, 0.233], ["P", "4e", 0.2023, 0.0975, 0.7479], ["N", "2a", 0, 0, 0], ["S", "2d", 0.5, 0, 0.5]], "relaxed_in": "r²SCAN+rVV10", "starting_structure": "a calculated one from the Alexandria database"}, "ground_state": {"method": "r²SCAN+rVV10", "program": "our DFT code", "energy_above_hull_meV_per_atom": 84, "magnetic_order": "ferromagnetic", "kind_of_order_is_decided_in_this_method": false}, "notes_on_the_results": {"notes": ["The remaining notes are on the crystal's structure and ground state.", "The magnetic order is undecided, since a rougher run with opposed spins, which are slight within the atomic spheres, ended near or below parallel spins and wasn't followed up. DFT often gives a metal weak moments that the real one lacks, so this one's may not be real."]}, "run_times": {"this_property": ["Our DFT code, r²SCAN+rVV10 single point with Bader charges (20 atoms, 140 k-points, spin-polarised): 1.8 min on 16 vCPUs (AMD EPYC)."]}}